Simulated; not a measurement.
{"formula": "CuMg(SeO3)2", "space_group": "C2/m", "property": "band gap", "method": {"name": "HSE06, without phonons or spin–orbit coupling", "program": "dft", "known_error": "In our tests on nine magnetic oxides of copper, HSE06's gap was always wider than the measured one, by 1.4 eV on average."}, "notes": ["Whether the gap is direct is judged in the zone of the magnetic cell, which is twice as large as the crystal's primitive cell and folds its bands.", "Excitations within a partly filled d shell can absorb light far below this gap.", "The remaining notes are on the crystal's structure and ground state.", "r²SCAN binds monovalent Cu in oxides too weakly against divalent Cu and the metal, by about 0.1 eV for each Cu atom in our test against measurement. So it makes Cu₂O unstable against CuO and Cu, though the real one is stable.", "r²SCAN can choose the wrong magnetic order, or give one to a crystal that really has none."], "values": {"band_gap_eV": 3.82, "gap_type": "indirect, but nearly direct", "least_direct_gap_eV": 3.84, "sizes_of_the_largest_moments_within_atomic_spheres_μB": {"Cu": 0.73}}, "structure": {"cell": {"a": 8.3, "b": 5.286, "c": 6.196, "beta": 93.5}, "sites": [["Cu", "2a", 0, 0, 0], ["Mg", "2c", 0, 0, 0.5], ["Se", "4i", 0.3442, 0, 0.7939], ["O", "4i", 0.2435, 0, 0.5587], ["O", "8j", 0.0221, 0.2484, 0.2308]], "relaxed_in": "r²SCAN", "starting_structure": "a calculated one from the Open Quantum Materials Database"}, "ground_state": {"method": "r²SCAN", "program": "dft", "energy_above_hull_meV_per_atom": 38, "band_gap_eV": 1.77, "magnetic_order": "antiferromagnetic"}, "run_times": {"this_property": ["HSE06 single point with band energies (20 atoms, 32 k-points, bands at 2 k-points, spin-polarised): 61 s on 16 vCPUs (AMD EPYC)."]}}